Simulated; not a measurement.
{"formula": "Li2PtTeO6", "space_group": "Pnn2", "property": "spin–orbit splittings at the band edges", "method": {"name": "r²SCAN with spin–orbit coupling", "program": "dft", "known_error": "In our tests on 11 semiconductors with no atom heavier than tellurium, r²SCAN's split-off energies were typically 5% under the measured ones (in Carrier and Wei, arXiv:cond-mat/0403409), while its gaps are usually too narrow, and its spin splittings have had only one test against measurement (Sakano et al., arXiv:1205.3005)."}, "notes": ["The bands, and so the gap, were made self-consistent with spin–orbit coupling, with no atom moved.", "Coordinates of k are in the reciprocal axes of the conventional cell.", "The remaining notes are on the crystal's structure and ground state.", "In our tests on compounds of Rh, Ir, Pd, Pt or Au with oxygen or a halogen, the gap in r²SCAN was typically 30 to 50% narrower than HSE06's, which may itself be too wide."], "values": {"r²SCAN_gap_without_the_coupling_eV": 2.19, "r²SCAN_gap_with_the_coupling_eV": 2.18, "valence_top_at": "near k = (0.42, 0.5, 0.5)", "conduction_bottom_at": "near k = (0.5, 0.46, 0.5)", "valence_spin_splitting_meV": 34, "valence_spin_splitting_coefficient_α_eV_Å": 0.16, "conduction_spin_splitting_meV": 4, "conduction_spin_splitting_coefficient_α_eV_Å": 0.07}, "structure": {"cell": {"a": 4.81, "b": 5.182, "c": 8.374}, "sites": [["Li", "2a", 0, 0, 0], ["Li", "2b", 0, 0.5, 0.3953], ["Pt", "2a", 0, 0, 0.6024], ["Te", "2b", 0, 0.5, 0.7885], ["O", "4c", 0.2052, 0.3348, 0.6136], ["O", "4c", 0.2116, 0.8199, 0.7758], ["O", "4c", 0.2456, 0.3311, 0.9392]], "relaxed_in": "r²SCAN", "starting_structure": "a calculated one from the Open Quantum Materials Database"}, "ground_state": {"method": "r²SCAN", "program": "dft", "energy_above_hull_meV_per_atom": 0, "magnetic_order": "none"}, "notes_on_the_results": {"notes": ["Without the coupling, the valence edge at the zone-boundary point k = (0.5, 0.5, 0.5) has three levels within 401 meV. With it, the second pair of levels there lies 174 meV lower than the first, and the third 476 meV lower. The closest fit to one threefold level has a split-off energy of 249 meV. That doesn't count as a value, since levels so far apart may be unrelated, and fit by chance.", "Without the coupling, the conduction edge isn't a threefold level that lies clear of the other bands, so it gets no split-off energy.", "Spins at the valence edge: the band's two branches lie 34 meV apart. The edge lies 0.109 Å⁻¹ from the zone-boundary point k = (0.5, 0.5, 0.5), where time reversal makes them meet, and 7.4 meV higher than the band there. Near that point they part by 2αk, with a linear coefficient α of 0.16 eV Å along [1 0 0] and next to nothing across it. The spins keep mostly to one axis, along [0 1 0]. Their component along it makes up 96% of their squared length, with each direction of k weighted by its splitting squared. Rashba's pattern makes up 31% of the spins' squared length, with the same weights.", "Spins at the conduction edge: the band's two branches lie 3.9 meV apart. The edge lies 0.051 Å⁻¹ from the zone-boundary point k = (0.5, 0.5, 0.5), where time reversal makes them meet, and 1.2 meV lower than the band there. Near that point they part by 2αk, with a linear coefficient α of 0.07 eV Å along [1 0 0], under 0.05 along [0 1 0], and next to nothing at right angles to both. The spins circle round the point at right angles to k, in Rashba's pattern. Their component along any one axis makes up at most 74% of their squared length, with each direction of k weighted by its splitting squared. Rashba's pattern makes up 94% of the spins' squared length, with the same weights."]}, "run_times": {"this_property": ["r²SCAN+SOC single point with band energies (20 atoms, 48 k-points, with a search for the band edges over many further k-points): 93 s on 16 vCPUs (Intel Xeon)."]}}